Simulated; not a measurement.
{"formula": "La2WO6", "space_group": "C2/c", "property": "refractive index and optical absorption", "method": {"name": "r²SCAN by independent particles, moved to HSE06's gap, without excitons, local fields, phonons or spin–orbit coupling", "program": "dft", "known_error": "In our tests on 54 crystals with direct gaps over 1.2 eV, it missed the refractive index measured below the gap by 3% on average, while Abbe numbers were about a quarter too high, and absorption near the edge was often only half the measured."}, "notes": ["If p, d or f levels of W form a band edge, spin–orbit coupling mixes them, which can brighten a weak or forbidden transition, though not one that parity forbids, and can shrink the spread between polarisations. r²SCAN misplaces the f levels of La, so the transitions from or to them are unreliable.", "The onsets share the error of HSE06's gap. In our tests on 35 oxides of early transition metals to which it gave over 4 eV, HSE06's gap was always wider than the measured one, mostly an edge of absorption, by 1.0 eV on average.", "Coordinates of k are in the reciprocal axes of the conventional cell.", "The remaining notes are on the crystal's structure and ground state.", "In a wide-gap oxide of Ti, V, Nb, Ta, Mo or W, the gap in r²SCAN is typically 0 to 15% below the measured edge of absorption, by our tests."], "structure": {"cell": {"a": 16.93, "b": 11.622, "c": 5.643, "beta": 107.56}, "sites": [["La", "4e", 0, 0.1116, 0.25], ["La", "4e", 0, 0.6307, 0.25], ["La", "8f", 0.1751, 0.1153, 0.888], ["W", "8f", 0.152, 0.3527, 0.4398], ["O", "8f", 0.0782, 0.2421, 0.5826], ["O", "8f", 0.0817, 0.462, 0.481], ["O", "8f", 0.0931, 0.0134, 0.0773], ["O", "8f", 0.106, 0.2792, 0.143], ["O", "8f", 0.2279, 0.4437, 0.3622], ["O", "8f", 0.2288, 0.2973, 0.7225]], "relaxed_in": "r²SCAN", "starting_structure": "a calculated one from the Materials Project"}, "values": {"refractive_index_at_long_wavelengths": 2.06, "electronic_permittivity": 4.23, "refractive_index_at_589_nm": 2.1, "refractive_index_at_589_nm_by_polarisation": {"along b": 2.07, "perpendicular to the ab plane": 2.09, "along a": 2.14}, "birefringence_at_long_wavelengths": 0.065, "birefringence_at_589_nm": 0.074, "abbe_number": 33, "onset_of_direct_absorption_at_1_per_μm_eV": 4.75, "onset_above_band_gap_eV": 0.34, "onset_of_direct_absorption_at_10_per_μm_eV": 5.22, "direct_absorption_at_589_nm_per_μm": 0, "efficiency_of_an_ideal_solar_cell_0.5_μm_thick_by_direct_absorption_percent": 0.0}, "ground_state": {"method": "r²SCAN", "program": "dft", "energy_above_hull_meV_per_atom": 0, "magnetic_order": "none"}, "notes_on_the_results": {"notes": ["Every transition is moved up by 1.01 eV, which makes the least direct gap 4.48 eV, as in HSE06. The band gap in HSE06 is 4.40 eV, and without phonons nothing is absorbed between the two.", "The transition across r²SCAN's least direct gap, at the zone-boundary point k = (1, 0, 0), is forbidden or nearly so: its Kane energy 2|p|²/m is under 0.01 eV. The first transition at that point whose mean Kane energy is 1 eV or more lies 1.17 eV higher.", "Some polarisation reaches 1 per μm at 4.72 eV, and at 4.81 eV all of them do, a spread of 0.09 eV. The first polarisation lies nearly perpendicular to the bc plane and the last perpendicular to the ab plane, 77° apart.", "Up to 11 eV, the mean ε₂, smoothed by 0.1 eV, has peaks of 4.0 at 6.1 eV, 4.5 at 7.8 eV and 5.7 at 9.8 eV."]}, "run_times": {"this_property": ["HSE06 single point with band energies (36 atoms, 12 k-points, bands at 5 k-points): 37 s on 16 vCPUs (Intel Xeon).", "r²SCAN single point with independent-particle optics (36 atoms, 36 k-points, 371 bands, k·p interpolation between the k-points): 1.8 min on 16 vCPUs (Intel Xeon).", "r²SCAN single point with independent-particle optics (36 atoms, 36 k-points, 1 k-point for the optics, 174 empty bands): 39 s on 16 vCPUs (Intel Xeon).", "Together these used 49 vCPU-minutes."]}}